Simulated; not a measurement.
{"formula": "RbPdInF6", "space_group": "C2", "property": "refractive index and optical absorption", "method": {"name": "r²SCAN by independent particles, moved to HSE06's gap, without excitons, local fields, phonons or spin–orbit coupling", "program": "dft", "known_error": "In our tests on 54 crystals with direct gaps over 1.2 eV, it missed the refractive index measured below the gap by 3% on average, while Abbe numbers were about a quarter too high, and absorption near the edge was often only half the measured."}, "notes": ["If this gap lies between the filled and the empty d levels of Pd, excitations within that shell can absorb light far below it.", "The onsets share the error of HSE06's gap. We have no test on such crystals, and in our tests on nine compounds of Pd, Pt or Ir without moments, none an oxide, fluoride or chloride, HSE06 missed the measured gap by 0.3 eV on average, either way.", "Coordinates of k are in the reciprocal axes of the conventional cell.", "The remaining notes are on the crystal's structure and ground state.", "In our tests on compounds of Rh, Ir, Pd, Pt or Au with oxygen or a halogen, the gap in r²SCAN was typically 30 to 50% narrower than HSE06's, which may itself be too wide."], "caution": "Some of these results are doubtful; see the notes after them.", "structure": {"cell": {"a": 6.104, "b": 9.312, "c": 6.051, "beta": 95.24}, "sites": [["Rb", "2a", 0, 0, 0], ["Pd", "2b", 0, 0.6956, 0.5], ["In", "2b", 0, 0.3489, 0.5], ["F", "4c", 0.1368, 0.2319, 0.753], ["F", "4c", 0.1569, 0.5345, 0.6589], ["F", "4c", 0.193, 0.8453, 0.6536]], "relaxed_in": "r²SCAN", "starting_structure": "a calculated one from the Alexandria database"}, "values": {"refractive_index_at_long_wavelengths": 1.47, "electronic_permittivity": 2.16, "refractive_index_at_589_nm": 1.48, "refractive_index_at_589_nm_by_polarisation": {"at 34° from c": 1.43, "at 39° from a": 1.5, "along b": 1.51}, "birefringence_at_long_wavelengths": 0.078, "birefringence_at_589_nm": 0.085, "abbe_number": 51, "onset_of_direct_absorption_at_1_per_μm_eV": 3.63, "onset_above_band_gap_eV": 0.04, "onset_of_direct_absorption_at_10_per_μm_eV": 6.35, "direct_absorption_at_589_nm_per_μm": 0, "efficiency_of_an_ideal_solar_cell_0.5_μm_thick_by_direct_absorption_percent": 0.3}, "ground_state": {"method": "r²SCAN", "program": "dft", "energy_above_hull_meV_per_atom": 105, "magnetic_order": "none"}, "notes_on_the_results": {"notes": ["Every transition is moved up by 1.97 eV, which makes the least direct gap 3.63 eV, as in HSE06. The band gap in HSE06 is 3.59 eV, and without phonons nothing is absorbed between the two.", "The transition across r²SCAN's least direct gap, at a point near k = (0, 0.34, 0.5), is forbidden or nearly so: its Kane energy 2|p|²/m is under 0.01 eV. No transition at that point up to 3.0 eV higher has a mean Kane energy of 1 eV.", "Some polarisation reaches 1 per μm at 3.63 eV, but from 4.71 to 5.55 eV none does, and only at 6.30 eV do they all. The first polarisation lies at 11° from a and the last at 24° from c, 81° apart. In between, the strongest absorption falls back to 0.00 per μm, at 3.88 eV.", "Up to 11 eV, the mean ε₂, smoothed by 0.1 eV, has peaks of 0.59 at 6.7 eV, 2.2 at 7.8 eV, 2.6 at 8.4 eV and 1.2 at 10.4 eV.", "The shift exceeds the gap that it corrects, so the strength of the absorption near the edge is uncertain.", "A weaker band lies below the main absorption, and the onset at 1 per μm may be either's."]}, "run_times": {"this_property": ["HSE06 single point with band energies (9 atoms, 63 k-points, bands at 8 k-points): 19 s on 16 vCPUs (Intel Xeon).", "r²SCAN single point with independent-particle optics (9 atoms, 5×5×5 k-mesh, 80 bands, k·p interpolation between the k-points): 46 s on 4 vCPUs (Intel Xeon).", "r²SCAN single point with independent-particle optics (9 atoms, 5×5×5 k-mesh, 1 k-point for the optics, 20 empty bands): 22 s on 4 vCPUs (Intel Xeon).", "Together these used 9.6 vCPU-minutes."]}}